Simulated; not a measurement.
{"material": "AlN with Li on 12.5% of the cation sites and Ta on 12.5% of the cation sites, stress-free", "wanted": "its permittivity, stiffness and piezoelectric constants", "series": ["AlN with 6 Li on cation sites and 6 X on cation sites, in a cell of 48 formula units, stress-free: the element X changes", "AlN with n Li on cation sites and n Ta on cation sites, in a cell of 48 formula units, stress-free: the number n changes"], "method": "Plane-wave PAW DFT in our DFT code, at 0 K, in a neutral periodic cell of 48 formula units, Al36Li6Ta6N48, with a smooth cutoff centred at 570 eV (510 in HSE06). Structures were searched with the learned potential PET-MAD, and relaxed on the forces of r²SCAN+rVV10. The cations are in one fixed quasi-random arrangement. The cell's a and c are relaxed, and it keeps its hexagonal shape. Values in r²SCAN, PBEsol, LDA and HSE06 are each relaxed again in that functional, on its own lattice. Gaps are between the last filled and the first empty level on four k-points that include Γ, after a search for lower electronic states. Optical permittivities and Born charges are by perturbation theory, on k-points that our DFT code refines. The ions' harmonic response, the stiffness and the Berry phases are by finite differences on the k-point (¼, ¼, ¼), and in HSE06 on those four points.", "definitions": "Permittivities are relative and at fixed strain, stiffnesses are at fixed field, and piezoelectric constants are the proper ones. All are those of one domain, with no part from moving walls, hopping defects or a change of phase. Axis 3 is c, from a cation to the anion that it bonds along c, and the tensors are averaged about it. d33f = e33/C33 and e31f = e31 − e33·C13/C33 are a clamped film's, kt² = e33²/(e33² + ε₀·ε33·C33), and the sound speed is the longitudinal one at open circuit. The effective polar frequency is that at which one vibration with all the Born charges' strength would give the ions' part of the permittivity. The shifts are means along axis 3, for a field or a strain along it, and linearity is tested only there. Coordinations are Hoppe's effective ones.", "known_errors": ["Mean errors of r²SCAN+rVV10 against measurements at room temperature, with marks that were set beforehand: undoped wurtzites' stiffness, 5% on 15 values (mark 10%); undoped wurtzites' piezoelectric constants, 17% on 6 values (mark 20%); undoped wurtzites' static permittivity, 8% on 5 values (mark 15%); AlScN's stiffness, 5% on 14 values (mark 10%) and 8% on 6 changes with doping (mark 50%); AlScN's piezoelectric constants e, 10% on 11 values (mark 20%) and 22% on 2 changes with doping (mark 50%); AlScN's piezoelectric constants d, 13% on 7 values (mark 30%); d33 in wurtzite alloys other than AlScN, 57% on 4 values (mark 30%), which misses; their gain in d33, 37% on 6 changes with doping (mark 50%); AlN alloys' coupling, 36% on 7 values (mark 30%) and 65% on 2 changes with doping (mark 50%), which misses; AlN alloys' sound speed, 6% on 5 values (mark 7%) and 20% on 3 changes with doping (mark 50%); AlN alloys' static permittivity, 19% on 8 values (mark 20%); wurtzites' optical permittivity, 12% on 11 values (mark 10%) and 37% on 5 changes with doping (mark 50%), which misses.", "For AlN and its alloys alone, the sizes were off by these amounts: static permittivity −35 to +15% (9 values); constants e −13 to +24% (14 values); constants d −22 to +28% (9 values); coupling −4 to +94% (7 values); stiffness −16 to +14% (19 values); optical permittivity −6 to −3% (3 values).", "Most alloys' measured values are films' or resonators', and laboratories differ by up to about half, so that error may not all be the method's. Strained films, GaN's piezoelectric constants and hosts other than AlN, GaN and ZnO weren't checked against measurements.", "Against denser k-meshes, in three alloys, the semilocal permittivities, stiffnesses and e33 moved by 0.2% at most, and the shears' e by under 2%.", "In 8 polar cells VASP, along our DFT code's patterns of shifts, differed on average by 12.6% in the ions' part of ε33, 1.2% in e33 and 0.3% in C33.", "In 12 nitride alloys, the standard deviation between two or three quasi-random arrangements was 0 to 8% in e33, 1 to 12% in d33f and 0 to 5% in ε33."], "doubts": ["Some of these results are doubtful; see the notes after them."], "phases": {"wurtzite": {"static_permittivity_33": {"r²SCAN+rVV10": 18.68, "r²SCAN": 18.83, "HSE06": 18.43}, "static_permittivity_11": {"r²SCAN+rVV10": 10.64, "r²SCAN": 10.57, "HSE06": 10.76}, "optical_permittivity_33": {"r²SCAN+rVV10": 6.17, "r²SCAN": 6.04, "HSE06": 5.19}, "optical_permittivity_11": {"r²SCAN+rVV10": 5.37, "r²SCAN": 5.29, "HSE06": 4.8}, "e33_C_per_m2": {"r²SCAN+rVV10": 1.97, "r²SCAN": 1.65, "HSE06": 1.9}, "e31_C_per_m2": {"r²SCAN+rVV10": -0.7, "r²SCAN": -0.67, "HSE06": -0.66}, "e15_C_per_m2": {"r²SCAN+rVV10": -0.22, "r²SCAN": -0.2, "HSE06": -0.2}, "d33_pm_per_V": {"r²SCAN+rVV10": 15.7, "r²SCAN": 12.9, "HSE06": 15.9}, "d31_pm_per_V": {"r²SCAN+rVV10": -5.5, "r²SCAN": -4.6, "HSE06": -5.5}, "d15_pm_per_V": {"r²SCAN+rVV10": -2.1, "r²SCAN": -1.9, "HSE06": -1.9}, "d33f_pm_per_V": {"r²SCAN+rVV10": 9.71, "r²SCAN": 8.06, "HSE06": 9.74}, "e31f_C_per_m2": {"r²SCAN+rVV10": -1.78, "r²SCAN": -1.53, "HSE06": -1.74}, "thickness_coupling_kt2_percent": {"r²SCAN+rVV10": 10.4, "r²SCAN": 7.4, "HSE06": 10.2}, "C33_GPa": {"r²SCAN+rVV10": 203, "r²SCAN": 204, "HSE06": 195}, "C11_GPa": {"r²SCAN+rVV10": 307, "r²SCAN": 305, "HSE06": 304}, "C12_GPa": {"r²SCAN+rVV10": 140, "r²SCAN": 136, "HSE06": 141}, "C13_GPa": {"r²SCAN+rVV10": 111, "r²SCAN": 107, "HSE06": 111}, "C44_GPa": {"r²SCAN+rVV10": 105, "r²SCAN": 105, "HSE06": 106}, "sound_speed_along_c_km_per_s": {"r²SCAN+rVV10": 7.15, "r²SCAN": 7.08, "HSE06": 7.01}, "gap_eV": {"r²SCAN+rVV10": 0.31, "r²SCAN": 0.33, "PBEsol": 0.23, "LDA": 0.2, "HSE06": 1.14}, "lattice_constants_A": {"r²SCAN+rVV10": [3.203, 4.867], "r²SCAN": [3.206, 4.885], "PBEsol": [3.215, 4.849], "LDA": [3.19, 4.8], "HSE06": [3.206, 4.863]}, "no_value": {"PBEsol": "Its gap is under 0.3 eV, so no response was calculated.", "LDA": "Its gap is under 0.3 eV, so no response was calculated."}, "what_explains_them_in_r²SCAN+rVV10": {"c_over_a": 1.519, "mean_u": 0.4006, "least_and_most_buckling_of_a_column_A": [0.18, 0.62], "volume_per_cation_site_A3": 21.62, "density_g_per_cm3": 4.433, "by_element": {"Al": {"coordination": 3.8, "bond_A": 1.885, "bader_charge_e": 2.5, "born_charge_11_33_e": [2.61, 2.86], "shift_against_N_pm_per_MV_per_cm": 0.38, "shift_against_N_pm_per_percent_of_strain": 1.29}, "Ta": {"coordination": 4.0, "bond_A": 1.964, "bader_charge_e": 2.53, "born_charge_11_33_e": [4.15, 4.92], "shift_against_N_pm_per_MV_per_cm": 0.85, "shift_against_N_pm_per_percent_of_strain": 0.35}, "Li": {"coordination": 3.7, "bond_A": 2.023, "bader_charge_e": 0.87, "born_charge_11_33_e": [0.95, 1.01], "shift_against_N_pm_per_MV_per_cm": 0.51, "shift_against_N_pm_per_percent_of_strain": 0.68}, "N": {"coordination": 3.8, "bond_A": 1.91, "bader_charge_e": -2.3, "born_charge_11_33_e": [-2.6, -2.89]}}, "largest_shear_stress_that_the_held_shape_leaves_GPa": 1.1, "effective_polar_frequency_11_33_per_cm": [565, 406], "ions'_part_of_the_permittivity_33": {"linear": 12.5, "between fields of ±1 MV/cm": 12.5}, "with_the_ions_clamped": {"e33_C_per_m2": -0.29, "C33_GPa": 412}, "ions'_part_of_e33_C_per_m2": {"linear": 2.26, "between strains of ±0.5%": 2.3}}, "second_code": {"method": "VASP 6.6.1, in r²SCAN+rVV10 at 600 eV on a shifted 2×2×2 k-mesh, from its own forces, stresses and Berry phases at our DFT code's structure, with the ions free only along our DFT code's patterns of shifts", "ions'_part_of_the_permittivity_33": {"our DFT code": 12.5, "VASP": 12.03}, "e33_C_per_m2": {"our DFT code": 1.97, "VASP": 2.05}, "C33_GPa": {"our DFT code": 203, "VASP": 203}}}}, "changes": {"from": "AlN, stress-free", "the wurtzite phase's static permittivity along c": {"r²SCAN+rVV10": 9.53, "r²SCAN": 9.66, "HSE06": 9.28, "methods_agree_on_the_sign": "yes"}, "the wurtzite phase's e33, in C/m²": {"r²SCAN+rVV10": 0.46, "r²SCAN": 0.19, "HSE06": 0.37, "methods_agree_on_the_sign": "yes"}, "the wurtzite phase's d33 with its plane clamped, in pm/V": {"r²SCAN+rVV10": 5.79, "r²SCAN": 4.25, "HSE06": 5.72, "methods_agree_on_the_sign": "yes"}, "the wurtzite phase's thickness coupling kt², in %": {"r²SCAN+rVV10": 3.6, "r²SCAN": 1.0, "HSE06": 3.1, "methods_agree_on_the_sign": "yes"}, "the wurtzite phase's C33, in GPa": {"r²SCAN+rVV10": -181, "r²SCAN": -180, "HSE06": -186, "methods_agree_on_the_sign": "yes"}}, "r²SCAN+rVV10_structure_of_the_wurtzite_phase": {"cell_A": [[9.609, 0.0, 0.0], [0.0, 11.096, 0.0], [0.0, 0.0, 9.734]], "fractional_positions": {"Al": "0.9954 0.0021 0.0031; 0.1627 0.2471 0.9995; 0.0069 0.1609 0.2550; 0.1623 0.4065 0.2521; 0.9993 0.9973 0.5057; 0.1649 0.2440 0.5113; 0.0009 0.1669 0.7532; 0.1608 0.4101 0.7540; 0.0001 0.4990 0.9970; 0.0031 0.6737 0.2630; 0.1683 0.9279 0.2622; 0.9960 0.5010 0.5119; 0.1636 0.7565 0.5221; 0.9864 0.6614 0.7484; 0.1732 0.9351 0.7447; 0.3363 0.1697 0.2528; 0.4984 0.4001 0.2529; 0.5001 0.2437 0.5294; 0.3306 0.4915 0.0001; 0.5065 0.7569 0.9819; 0.5002 0.9352 0.2529; 0.4980 0.7626 0.5165; 0.4965 0.9200 0.7595; 0.8343 0.2416 0.9978; 0.6573 0.1608 0.2538; 0.6652 0.9961 0.5008; 0.8331 0.2397 0.5071; 0.6770 0.1568 0.7510; 0.8334 0.4111 0.7572; 0.6645 0.5000 0.9810; 0.8335 0.7581 0.9982; 0.8333 0.9299 0.2547; 0.6710 0.4998 0.5192; 0.8376 0.7585 0.5083; 0.6713 0.6703 0.7541; 0.8333 0.9204 0.7589", "Ta": "0.1679 0.7551 0.9431; 0.4970 0.2490 0.9416; 0.3273 0.6707 0.2229; 0.3304 0.4920 0.4970; 0.8338 0.4129 0.2428; 0.6684 0.6720 0.2466", "Li": "0.3405 0.0029 0.0038; 0.3369 0.9977 0.4955; 0.3242 0.1553 0.7426; 0.5036 0.4258 0.7448; 0.3492 0.6601 0.7440; 0.6656 0.9944 0.0039", "N": "0.0014 0.0018 0.1973; 0.1604 0.2502 0.1948; 0.9987 0.1643 0.4462; 0.1496 0.4179 0.4431; 0.9981 0.0037 0.6985; 0.1488 0.2561 0.6969; 0.9983 0.1672 0.9487; 0.1630 0.4194 0.9505; 0.0033 0.5053 0.1974; 0.1570 0.7549 0.1892; 0.9999 0.6644 0.4562; 0.1461 0.9041 0.4483; 0.9958 0.4977 0.7033; 0.1555 0.7499 0.7272; 0.9892 0.6611 0.9480; 0.1566 0.9209 0.9464; 0.3301 0.0055 0.2186; 0.5051 0.2481 0.1862; 0.3360 0.2060 0.4423; 0.5155 0.4188 0.4496; 0.3377 0.9860 0.6933; 0.5143 0.2465 0.7237; 0.3240 0.1769 0.9549; 0.4968 0.4275 0.9546; 0.3302 0.4903 0.2086; 0.5015 0.7583 0.1956; 0.3293 0.6701 0.4406; 0.5182 0.9061 0.4383; 0.3153 0.4931 0.6835; 0.5153 0.7490 0.7009; 0.3408 0.6600 0.9897; 0.4995 0.9094 0.9472; 0.6707 0.0030 0.2099; 0.8354 0.2451 0.1990; 0.6648 0.1693 0.4518; 0.8336 0.4153 0.4427; 0.6723 0.9973 0.6943; 0.8357 0.2503 0.6980; 0.6785 0.1673 0.9437; 0.8343 0.4140 0.9606; 0.6594 0.4982 0.1934; 0.8406 0.7534 0.1998; 0.6736 0.6621 0.4434; 0.8356 0.9167 0.4476; 0.6869 0.5083 0.7056; 0.8342 0.7527 0.6988; 0.6726 0.6659 0.9588; 0.8478 0.9114 0.9471"}}, "notes_on_the_results": {"doubts": ["In r²SCAN+rVV10 and r²SCAN the wurtzite phase's gap is under 0.6 eV, where a functional's error in the gap can weigh heavily on the responses."]}, "run_times": ["one phase's search with PET-MAD, and its r²SCAN+rVV10 relaxations in our DFT code, 2 runs (96 atoms): 325 to 349 s each on 8 vCPUs (Intel Xeon).", "r²SCAN+rVV10 relaxations and responses to fields and strains, for 1 phase, in our DFT code (96 atoms): 2,502 s on 16 vCPUs (Intel Xeon).", "the phases relaxed again in r²SCAN, in our DFT code, with steps from PET-MAD (96 atoms): 95 s on 8 vCPUs (Intel Xeon).", "r²SCAN relaxations and responses to fields and strains, for 1 phase, in our DFT code (96 atoms): 1,059 s on 16 vCPUs (Intel Xeon).", "the phases relaxed again in PBEsol, in our DFT code, with steps from PET-MAD (96 atoms): 92 s on 8 vCPUs (Intel Xeon).", "PBEsol relaxations and responses to fields and strains, for 1 phase, in our DFT code (96 atoms): 70 s on 16 vCPUs (Intel Xeon).", "the phases relaxed again in LDA, in our DFT code, with steps from PET-MAD (96 atoms): 46 s on 8 vCPUs (Intel Xeon).", "LDA relaxations and responses to fields and strains, for 1 phase, in our DFT code (96 atoms): 18 s on 16 vCPUs (AMD EPYC).", "HSE06 relaxations and responses to fields and strains, for 1 phase, in our DFT code (96 atoms): 4,938 s on 16 vCPUs (AMD EPYC)."]}